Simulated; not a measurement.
{"formula": "TiFeGe", "space_group": "P-62m", "property": "Bader charges", "method": {"name": "r²SCAN, with Bader's analysis of the density", "program": "our DFT code", "known_error": "In our tests on over 100 crystals, our DFT code's and VASP's mean charges of an element differed by 0.01 e in the median, and by about 0.3 e at most, in perchlorates, where our DFT code's match a calculation with all the electrons."}, "notes": ["Sites are numbered by element in the order of the structure's list, and are given only where an element's atoms differ by 0.05 e or more.", "A Bader charge is not an oxidation state: in a salt it's usually smaller, and in an alloy it also counts how the atoms share the space.", "Our own script averages the atoms' charges, and gives any maximum of the density on a bond between two like atoms of a non-metal or metalloid to those atoms.", "Electrons between the atoms, as in an electride, count as an atom's unless the density has a maximum there.", "The remaining notes are on the crystal's structure and ground state.", "r²SCAN puts the magnetic metals Cr, Fe and Co too low in energy beside many of their compounds, so one that has been made can seem unstable, most of all where that element is among its competing phases.", "A non-collinear magnetic order, of which none was calculated, may be lower.", "r²SCAN can give a metal moments that are too large, or that the real one lacks, and can choose the wrong order."], "caution": "The crystal's structure or ground state is in some doubt; see the notes after the results.", "values": {"mean_charges_e": {"Ti": 1.36, "Fe": -0.17, "Ge": -1.18}, "charges_of_unlike_sites_e": {"Ge1": -0.93, "Ge2": -1.31}, "mean_basin_volumes_Å3": {"Ti": 10.3, "Fe": 13.6, "Ge": 18.3}}, "structure": {"cell": {"a": 6.541, "c": 3.421}, "sites": [["Ti", "3f", 0.4077, 0, 0], ["Fe", "3g", 0.7438, 0, 0.5], ["Ge", "1a", 0, 0, 0], ["Ge", "2d", "1/3", "2/3", 0.5]], "relaxed_in": "r²SCAN", "starting_structure": "a calculated one from the Alexandria database"}, "ground_state": {"method": "r²SCAN", "program": "our DFT code", "energy_above_hull_meV_per_atom": 17, "magnetic_order": "antiferromagnetic"}, "notes_on_the_results": {"notes": ["The remaining notes are on the crystal's structure and ground state.", "The crystal lies 17 meV per atom above another structure of this formula, one from our own calculations in space group Pnma.", "In its magnetic order, a distortion strains the crystal by up to 0.5% and shifts atoms by up to 0.01 Å, which is averaged out in the structure that is given."]}, "run_times": {"this_property": ["Our DFT code, r²SCAN single point with Bader charges (18 atoms, 480 k-points, spin-polarised): 2.5 min on 16 vCPUs (Intel Xeon)."]}}